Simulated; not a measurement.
{"formula": "C12H6KN4O2S", "space_group": "P2_1/m", "property": "magnetic ground state among collinear orders", "method": {"name": "r²SCAN+rVV10", "program": "dft", "known_error": "On insulators without a U in our tests, it told rightly whether a magnet has a net moment or is an antiferromagnet in 124 of 135, missed measured ordered moments by 0.4 μB on average, and gave an order to 9 of 22 that really have none. Its competing phases and elements may have used any of our builds. Put on one zero, their energies agreed within 0.13 meV per atom in nine of ten, but about one magnetic run in fifty ended in another state."}, "notes": ["The moments are spins alone, and a site's is that within a sphere whose radius is about 0.4 of its atom's shortest bond.", "A label such as C1 counts that element's sites, in the structure's order."], "caution": "Some of these results are doubtful; see the notes after them.", "values": {"magnetic_order": "antiferromagnetic", "kind_of_order_is_decided_in_this_method": true, "net_moment_μB_per_formula_unit": 0.0, "site_moments_μB": {"C1": [0.02, -0.02], "C2": [0.01, -0.01], "C3": [0.03, -0.03], "C4": [0.01, -0.01], "C5": [0.01, -0.01], "C6": [0.02, -0.02], "C7": [0.01, -0.01], "C9": [0.01, -0.01], "C10": [0.05, -0.05], "C11": [0.01, -0.01], "C12": [0.05, -0.05], "O": [0.03, -0.03], "N1": [0.01, -0.01], "N2": [0.01, -0.01], "N3": [0.08, -0.08], "N4": [0.08, -0.08]}, "list_of_orders": [{"order": "the ground state's order (spins opposed in all of the N4–N4 pairs at 4.35 Å, all of the N3–N3 pairs at 5.59 Å and none of the C12–N3 pairs at 7.43 Å)", "energy_meV_per_magnetic_atom": -0.8}, {"order": "spins opposed in all of the N4–N4 pairs at 4.35 Å, none of the N3–N3 pairs at 5.59 Å and all of the C12–N3 pairs at 7.43 Å", "energy_meV_per_magnetic_atom": -0.7}, {"order": "spins opposed in half of the N4–N4 pairs at 4.35 Å, half of the N3–N3 pairs at 5.59 Å and none of the C12–N3 pairs at 7.43 Å", "energy_meV_per_magnetic_atom": -0.2}, {"order": "parallel spins", "energy_meV_per_magnetic_atom": 0}]}, "structure": {"cell": {"a": 9.536, "b": 6.463, "c": 9.754, "beta": 108.87}, "sites": [["K", "2e", 0.1414, 0.25, 0.1311], ["C", "2e", 0.2419, 0.25, 0.53], ["C", "2e", 0.3177, 0.25, 0.6791], ["C", "2e", 0.458, 0.25, 0.4734], ["C", "2e", 0.4701, 0.25, 0.7252], ["C", "2e", 0.5114, 0.25, 0.1214], ["C", "2e", 0.5313, 0.25, 0.3625], ["C", "2e", 0.5439, 0.25, 0.6221], ["C", "2e", 0.6648, 0.25, 0.1506], ["C", "2e", 0.688, 0.25, 0.4029], ["C", "2e", 0.7018, 0.25, 0.6625], ["C", "2e", 0.7538, 0.25, 0.2936], ["C", "2e", 0.7738, 0.25, 0.5532], ["O", "4f", 0.0421, 0.0634, 0.8456], ["N", "2e", 0.309, 0.25, 0.4298], ["N", "2e", 0.4461, 0.25, 0.2229], ["N", "2e", 0.7954, 0.25, 0.7985], ["N", "2e", 0.9214, 0.25, 0.6052], ["H", "2e", 0.1217, 0.25, 0.492], ["H", "2e", 0.2558, 0.25, 0.7546], ["H", "2e", 0.4367, 0.25, 0.0101], ["H", "2e", 0.5358, 0.25, 0.8387], ["H", "2e", 0.7127, 0.25, 0.0638], ["H", "2e", 0.8734, 0.25, 0.3229], ["S", "2e", 0.9616, 0.25, 0.7813]], "relaxed_in": "r²SCAN+rVV10", "starting_structure": "a measured one from the Crystallography Open Database"}, "ground_state": {"method": "r²SCAN+rVV10", "program": "dft", "energy_above_hull_meV_per_atom": 251}, "notes_on_the_results": {"notes": ["By their coarse meshes of k-points, the list's energies can be several meV off.", "Spins are parallel out to 2.54 Å, and opposed in all of the N4–N4 pairs at 4.35 Å and in all of the C12–N4 pairs at 4.92 Å. Each spin is spread over several atoms or lies between them. The spin density's absolute value adds up to 1.32 μB per formula unit, and the moments within atomic spheres, without their signs, to 0.48. The state that counts as parallel spins has a net moment of 1.00 μB per formula unit, though part of that state's own spin density is opposed, so that its absolute value adds up to 1.33.", "This is the lowest state found from 18 collinear starts. The list's distances and energies, per magnetic atom, are from rougher runs with fewer k-points, on the structure relaxed from parallel spins. With the full k-points, and relaxed only where that promised a gain, this state lies 0.8 meV per magnetic atom below parallel spins. Relaxing this order promised next to no gain, so its structure is the one to which the parallel start relaxed. Most of the moment lies outside the spheres of the atoms that count as magnetic, so these energies aren't couplings between those atoms' spins. The list leaves out the starts that lost their opposed spins, or that were compared only on other k-points, and some higher states. The atoms that count as magnetic here are 1/6 of the C and half of the N.", "Where a spin is spread over several atoms, as here, the gap in r²SCAN+rVV10 was typically about half of HSE06's in our tests."]}}